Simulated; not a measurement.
{"formula": "Ti5TaRu6", "space_group": "Immm", "property": "relaxed structure and formation energy", "method": {"name": "r²SCAN", "program": "dft", "known_error": "On alloys and other crystals with few anions or none in our tests, it missed measured formation enthalpies by 0.05 eV per atom and volumes by 1.5% on average. Its competing phases and elements may have used any of our builds. Put on one zero, their energies agreed within 0.13 meV per atom in nine of ten, but about one magnetic run in fifty ended in another state."}, "notes": ["A learned potential took the relaxation's first steps, and DFT finished it. No distortion of lower symmetry was looked for, except any that an order of spins or orbitals brings, so the crystal may be unstable against one.", "The values with spin–orbit coupling rest on a further run, with no atom moved. All the others leave it out.", "The hull is built from a list of measured and predicted phases of these elements, in the same method. Most of those were relaxed by a learned potential and then loosely by DFT, which in a few left the potential's cell as it was.", "In our tests the cohesive energies of 22 transition metals missed by 0.4 eV per atom on average, and a compound carries its elements' errors in proportion.", "The states at the Fermi level are averaged over about 0.1 eV.", "A label such as Ti1 counts that element's sites, in the structure's order.", "The formation energy is relative to ω-Ti (lower in r²SCAN than its usual form), bcc Ta and hcp Ru.", "Our list of phases has no other structure of this formula, so none was compared."], "structure": {"cell": {"a": 4.359, "b": 6.163, "c": 13.073}, "sites": [["Ti", "2a", 0, 0, 0], ["Ti", "4i", 0, 0, 0.3319], ["Ti", "4j", 0.5, 0, 0.1672], ["Ta", "2d", 0.5, 0, 0.5], ["Ru", "4h", 0, 0.2519, 0.5], ["Ru", "8l", 0, 0.2491, 0.1671]], "relaxed_in": "r²SCAN", "before_relaxation": {"source": "a calculated one from the Alexandria database", "space_group": "Immm", "cell": {"a": 4.389, "b": 6.183, "c": 13.15}, "sites": [["Ti", "2a", 0, 0, 0], ["Ti", "4i", 0, 0, 0.332], ["Ti", "4j", 0.5, 0, 0.1673], ["Ta", "2d", 0.5, 0, 0.5], ["Ru", "4h", 0, 0.2522, 0.5], ["Ru", "8l", 0, 0.2489, 0.1672]]}}, "values": {"formation_energy_eV_per_atom": -0.778, "energy_above_hull_meV_per_atom": 0, "cohesive_energy_eV_per_atom": 6.54, "band_gap_eV": 0.0, "states_at_fermi_level_per_eV_per_atom": 0.24, "unenhanced_sommerfeld_coefficient_mJ_per_K2_per_mol_of_atoms": 0.57, "density_g_per_cm3": 9.71, "volume_Å3_per_atom": 14.63, "magnetic_order": "none", "formation_energy_with_spin_orbit_eV_per_atom": -0.779, "band_gap_with_spin_orbit_eV": 0.0, "states_at_fermi_level_with_spin_orbit_per_eV_per_atom": 0.24, "dimensions_of_bonding": 3, "is_polar": false, "nearest_neighbours_Å": {"Ti–Ru": 2.65, "Ta–Ru": 2.68}, "neighbours": {"Ti1": "8 Ru (4 at 2.66 and 4 at 2.67 Å), 2 Ta at 3.08 Å and 4 Ti at 3.09 Å", "Ti2": "8 Ru (2 at 2.65, 4 at 2.67 and 2 at 2.69 Å), 4 Ti (2 at 3.06 and 2 at 3.08 Å) and 2 Ta at 3.09 Å", "Ti3": "8 Ru (2 at 2.66 and 6 at 2.67 Å) and 6 Ti (2 at 3.06, 2 at 3.08 and 2 at 3.09 Å)", "Ta": "8 Ru at 2.68 Å and 6 Ti (2 at 3.08 and 4 at 3.09 Å)", "Ru1": "6 Ti (2 at 2.66, 2 at 2.67 and 2 at 2.69 Å), 2 Ta at 2.68 Å and 6 Ru (1 at 3.06, 4 at 3.09 and 1 at 3.10 Å)", "Ru2": "7 Ti (1 at 2.65, 1 at 2.66 and 5 at 2.67 Å), 1 Ta at 2.68 Å and 6 Ru (3 at 3.07 and 3 at 3.09 Å)"}, "lowest_mixture_of_other_formulas": [{"formula": "Ti3TaRu4", "space_group": "I4/mmm", "share_of_atoms": 0.667, "formation_energy_eV_per_atom": -0.742, "structure_is_by_analogy": true}, {"formula": "TiRu", "space_group": "Pm-3m", "share_of_atoms": 0.333, "formation_energy_eV_per_atom": -0.839, "structure_is_from": "the Materials Project"}], "energy_above_that_mixture_meV_per_atom": -4}, "notes_on_the_results": {"notes": ["The relaxed crystal is itself among the listed phases, one from Alexandria.", "No lower state came from starting with parallel spins."]}, "run_times": {"relaxation_and_ground_state": ["The learned potential PET-MAD, first guess at the structure, which DFT may not use (12 atoms): 13 s on 4 vCPUs (AMD EPYC).", "r²SCAN single point, 5 runs (12 atoms): from 12 s (200 k-points, light settings) to 26 s (480 k-points) on 4 vCPUs (AMD EPYC), summing to 94 s.", "r²SCAN relaxation, 2 runs (12 atoms): 11 s (192 k-points, 5 steps) and 16 s (480 k-points, 4 steps) on 16 vCPUs (AMD EPYC).", "r²SCAN single point with band energies (12 atoms, 243 k-points, bands at 220 k-points): 14 s on 16 vCPUs (AMD EPYC).", "r²SCAN single point with density of states (12 atoms, 135 k-points, 1,080-point k-mesh for the density of states): 14 s on 16 vCPUs (AMD EPYC).", "r²SCAN+SOC single point with density of states (12 atoms, 135 k-points, 1,080-point k-mesh for the density of states): 40 s on 16 vCPUs (AMD EPYC).", "Together these used 32 vCPU-minutes."]}}